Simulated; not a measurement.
{"material": "amorphous Sr₀.₉Zn₀.₁O₀.₈₆N₀.₁ on monolayer WS₂", "family": "amorphous insulators on monolayer channels", "design": {"channel": "WS2", "host": "Sr", "guest": "Zn", "share": 0.1, "nitrogen": 0.1}, "what": "one periodic stack of partly crystallised Sr₀.₉Zn₀.₁O₀.₈₆N₀.₁ and monolayer WS₂, with two interfaces", "formula": "Sr53W12Zn6H8N6O54S24", "method": "A stack is periodic, with one perfect trigonal prismatic sheet of 12 formula units between the two faces of a film of the insulator. The film was melted and quenched alone by the learned potential PET-MAD, with every mass set to 25 u, and four hydrogens on each face, which extra anions balance (two H₂O in an oxide). Restraints kept it within 21 Å, the anions apart, and each hydrogen on an anion near its face. That potential, with D3's dispersion, laid the sheet on the film and set the stack's height. Then r²SCAN+rVV10 relaxed its atoms for up to about eight steps at Γ, and r²SCAN at one other k-point lined up the sheet and the film's middle by the potentials at their atoms. The insulator's edges are medians over 6 cells of the glass alone, which PET-MAD quenched and r²SCAN relaxed. They are from PBE0 with 1/ε∞ of exact exchange, in one snapshot of PET-MAD's zero-point and 300 K vibrations. The sheet is cut from the 2H crystal, as r²SCAN+rVV10 relaxes that. Its edges are the free sheet's in HSE06, each moved as spin–orbit coupling moves r²SCAN's. The code is our DFT code, but for the crystal, the spin–orbit shifts and the glass's ε∞, which are VASP's.", "check_against_measurements": {"summary": "This method failed its check, against 20 barriers for holes by photoemission on MoS₂ and WS₂ of one or more layers. A change of insulator was 1.31 eV off (root mean square), where 0.5 was allowed and predicting no change gives 1.28. The values were 1.0 eV off, and the worst, one each of TiO₂ and ZnO, 2.5 eV. Three changes of channel on silica were 0.95 eV off, against 0.57. Six conduction edges by internal photoemission were from 0.4 eV too low to 1.4 eV too high. These figures are from before hydrogen was tethered to the anions in the melt. The channel's gap, which the barrier for electrons subtracts, is unchecked, as are the density, the permittivity and the bonds.", "properties": {}}, "caveats": ["The barriers rest on the dipoles of the film's faces, which the potential and the assumed amount of hydrogen set, and the standard errors leave that out. The potential feels no long-range field, and nothing keeps a film unpolarised. So a stack's barriers are for the film's middle, between faces whose own can differ by 2 eV. An insulator that is grown on a sheet may meet it quite differently, and its screening of the sheet's gap isn't included.", "A stack has a gap if r²SCAN gives it over 0.3 eV at its one k-point. The others are averaged in, and the mean is unsound if they are the majority.", "By our own rule, a cell is partly crystallised if its cations' strongest Bragg peak is over half a perfect crystal's. Glassy ones have 0.15 to 0.4 of it, and some lie between.", "The hybrid's gaps of these glasses can miss those of real films by about 2 eV either way. Silica's is 9.9 eV against a measured 8.9 (Afanas'ev and Stesmans, 2000).", "The quick quench leaves defects in some films, such as molecules of water, or silicon with under four anions."], "this_stack": {"electron_barrier_ev": null, "hole_barrier_ev": null, "r2scan_gap_at_one_k_point_ev": 0.056}, "mean_of_all_stacks": {"electron_barrier_ev": null, "hole_barrier_ev": null, "percent_with_a_gap": 6.25}, "partly_crystallised": true, "strongest_bragg_peak_of_the_cations": 0.86, "closest_pair_across_without_hydrogen": {"atoms": "S–Sr", "angstrom": 3.02}, "hydrogens_on_no_anion": 0, "quench_ps": 15.3, "structure_from_learned_potential": {"lattice_angstrom": [[10.97, 0.0, 0.0], [-5.485, 9.5, 0.0], [0.0, 0.0, 27.167]], "sites_fractional": [["W", 0.202, 0.7102, 0.0564], ["S", 0.8693, 0.3784, 0.9972], ["S", 0.8701, 0.3792, 0.1132], ["W", 0.3686, 0.0447, 0.0565], ["S", 0.0367, 0.7103, 0.9974], ["S", 0.0348, 0.7112, 0.1132], ["W", 0.2035, 0.2105, 0.0553], ["S", 0.87, 0.8777, 0.9969], ["S", 0.8696, 0.8779, 0.1122], ["W", 0.3693, 0.5454, 0.056], ["S", 0.0372, 0.2121, 0.9974], ["S", 0.0372, 0.2129, 0.1116], ["W", 0.5353, 0.8765, 0.056], ["S", 0.2042, 0.5462, 0.9985], ["S", 0.2021, 0.5443, 0.1139], ["W", 0.5374, 0.3799, 0.0556], ["S", 0.2035, 0.0443, 0.9979], ["S", 0.2013, 0.044, 0.1138], ["W", 0.7029, 0.7114, 0.0548], ["S", 0.3704, 0.3788, 0.9979], ["S", 0.3693, 0.3781, 0.1131], ["W", 0.8712, 0.0445, 0.0545], ["S", 0.5356, 0.7113, 0.9976], ["S", 0.5371, 0.7112, 0.1131], ["W", 0.7049, 0.2147, 0.0553], ["S", 0.3679, 0.8777, 0.9998], ["S", 0.3704, 0.8782, 0.1141], ["W", 0.8694, 0.5445, 0.0551], ["S", 0.5372, 0.2127, 0.999], ["S", 0.5362, 0.2119, 0.1129], ["W", 0.0366, 0.8777, 0.0551], ["S", 0.7031, 0.5444, 0.9972], ["S", 0.7037, 0.5464, 0.1128], ["W", 0.0364, 0.3797, 0.0553], ["S", 0.7024, 0.0448, 0.999], ["S", 0.7053, 0.0475, 0.1109], ["Sr", 0.16, 0.3422, 0.5774], ["N", 0.9004, 0.2666, 0.5989], ["O", 0.6853, 0.3718, 0.2159], ["Sr", 0.3463, 0.1561, 0.5427], ["Sr", 0.7531, 0.0812, 0.3937], ["Sr", 0.0859, 0.7501, 0.7252], ["Sr", 0.2909, 0.2319, 0.3579], ["O", 0.689, 0.8157, 0.3807], ["Sr", 0.9395, 0.2326, 0.6861], ["Sr", 0.3084, 0.8598, 0.6149], ["O", 0.5671, 0.9306, 0.5983], ["Sr", 0.455, 0.378, 0.6513], ["O", 0.1939, 0.9399, 0.3391], ["O", 0.3788, 0.1196, 0.6348], ["Sr", 0.6677, 0.841, 0.2902], ["Sr", 0.7265, 0.7927, 0.4708], ["Sr", 0.6045, 0.9002, 0.6849], ["O", 0.088, 0.0784, 0.5612], ["Sr", 0.2351, 0.269, 0.7639], ["O", 0.4646, 0.7145, 0.4881], ["O", 0.3973, 0.7732, 0.3062], ["N", 0.6471, 0.8623, 0.7816], ["Sr", 0.751, 0.4169, 0.7231], ["O", 0.7922, 0.0445, 0.4853], ["Sr", 0.3472, 0.4919, 0.8798], ["O", 0.7725, 0.1393, 0.8851], ["O", 0.7562, 0.7488, 0.5628], ["Sr", 0.5657, 0.2641, 0.437], ["N", 0.0821, 0.4343, 0.8859], ["Sr", 0.1264, 0.0496, 0.6508], ["O", 0.6749, 0.9198, 0.2081], ["O", 0.3717, 0.7288, 0.8817], ["Sr", 0.5343, 0.9717, 0.5064], ["O", 0.0443, 0.6489, 0.2463], ["O", 0.0498, 0.7904, 0.6371], ["O", 0.0146, 0.4948, 0.7091], ["Sr", 0.0665, 0.405, 0.3992], ["O", 0.1277, 0.4692, 0.3137], ["O", 0.5365, 0.2953, 0.3495], ["Sr", 0.6318, 0.1178, 0.2113], ["Zn", 0.0186, 0.4663, 0.2443], ["O", 0.6783, 0.1561, 0.7073], ["O", 0.6027, 0.5469, 0.8552], ["N", 0.1296, 0.3776, 0.4846], ["N", 0.9361, 0.2672, 0.2428], ["O", 0.4058, 0.0925, 0.9022], ["Zn", 0.623, 0.5794, 0.3815], ["Sr", 0.8672, 0.3041, 0.5075], ["Sr", 0.7214, 0.1411, 0.7969], ["Sr", 0.8614, 0.6091, 0.838], ["O", 0.241, 0.6058, 0.5991], ["O", 0.8318, 0.679, 0.753], ["Sr", 0.2273, 0.9864, 0.8399], ["Sr", 0.4954, 0.6743, 0.5782], ["Sr", 0.0156, 0.1799, 0.8774], ["Sr", 0.805, 0.6086, 0.2569], ["O", 0.344, 0.8214, 0.7066], ["N", 0.6722, 0.8673, 0.8242], ["Zn", 0.8167, 0.268, 0.295], ["Sr", 0.4328, 0.7448, 0.3998], ["Sr", 0.1993, 0.633, 0.5061], ["O", 0.6488, 0.5335, 0.4523], ["Zn", 0.7433, 0.3932, 0.3459], ["O", 0.1638, 0.6699, 0.4165], ["Sr", 0.3717, 0.7802, 0.7953], ["Sr", 0.9351, 0.0596, 0.2093], ["O", 0.7991, 0.6025, 0.3498], ["O", 0.3116, 0.5278, 0.7821], ["O", 0.405, 0.0702, 0.2397], ["O", 0.2351, 0.2662, 0.2721], ["O", 0.5638, 0.5873, 0.2406], ["O", 0.9138, 0.8767, 0.2653], ["O", 0.6823, 0.0657, 0.3044], ["O", 0.6012, 0.229, 0.5258], ["Sr", 0.0559, 0.1223, 0.4688], ["O", 0.9736, 0.1871, 0.7852], ["O", 0.0212, 0.1646, 0.3662], ["Sr", 0.3513, 0.5198, 0.2903], ["Sr", 0.5222, 0.2868, 0.8409], ["Sr", 0.7908, 0.7141, 0.6514], ["O", 0.4271, 0.4176, 0.5617], ["Sr", 0.132, 0.6862, 0.3295], ["O", 0.2562, 0.2338, 0.851], ["Sr", 0.5285, 0.9621, 0.9059], ["Sr", 0.0425, 0.4411, 0.7954], ["O", 0.1601, 0.004, 0.7495], ["Sr", 0.0163, 0.8243, 0.5428], ["Sr", 0.9157, 0.9425, 0.7586], ["O", 0.9394, 0.5689, 0.525], ["O", 0.5345, 0.6398, 0.6741], ["Sr", 0.8315, 0.0137, 0.578], ["Sr", 0.2376, 0.9289, 0.4333], ["Sr", 0.462, 0.053, 0.3254], ["Sr", 0.1562, 0.913, 0.2435], ["O", 0.462, 0.0368, 0.8105], ["Sr", 0.2723, 0.5626, 0.6876], ["O", 0.9818, 0.8598, 0.4497], ["O", 0.2745, 0.899, 0.5249], ["Sr", 0.6456, 0.1961, 0.6148], ["Sr", 0.3855, 0.4508, 0.4694], ["Sr", 0.5633, 0.5858, 0.762], ["O", 0.4976, 0.0001, 0.4159], ["O", 0.2006, 0.3046, 0.6728], ["O", 0.3088, 0.1871, 0.4498], ["Sr", 0.977, 0.5255, 0.6151], ["Zn", 0.1731, 0.6368, 0.8818], ["Zn", 0.0606, 0.2607, 0.2975], ["Sr", 0.9511, 0.8994, 0.356], ["O", 0.8647, 0.9685, 0.6743], ["O", 0.8166, 0.3456, 0.4153], ["O", 0.4932, 0.3411, 0.7469], ["O", 0.7783, 0.383, 0.8108], ["O", 0.1197, 0.7152, 0.8241], ["Sr", 0.6817, 0.4908, 0.5437], ["Sr", 0.4209, 0.0835, 0.724], ["Sr", 0.9008, 0.6022, 0.4357], ["Sr", 0.4329, 0.2938, 0.2215], ["O", 0.7148, 0.4587, 0.6352], ["O", 0.4201, 0.5112, 0.3745], ["H", 0.5703, 0.6227, 0.2076], ["H", 0.7362, 0.401, 0.1851], ["H", 0.6377, 0.857, 0.1804], ["H", 0.3971, 0.8107, 0.2741], ["H", 0.3726, 0.1159, 0.9315], ["H", 0.6353, 0.6261, 0.8773], ["H", 0.0425, 0.4129, 0.9208], ["H", 0.8009, 0.2316, 0.8983]]}, "structure_after_r2scan": {"lattice_angstrom": [[10.97, 0.0, 0.0], [-5.485, 9.5, 0.0], [0.0, 0.0, 27.167]], "sites_fractional": [["W", 0.2064, 0.7443, 0.0555], ["S", 0.8755, 0.4139, 0.9954], ["S", 0.8766, 0.4148, 0.1132], ["W", 0.3576, 0.0794, 0.0548], ["S", 0.0431, 0.7438, 0.9958], ["S", 0.0407, 0.7444, 0.1131], ["W", 0.2132, 0.2325, 0.0542], ["S", 0.877, 0.9111, 0.9958], ["S", 0.8757, 0.9084, 0.1104], ["W", 0.3727, 0.5806, 0.0541], ["S", 0.0463, 0.2453, 0.9978], ["S", 0.0467, 0.2457, 0.1104], ["W", 0.542, 0.9025, 0.0547], ["S", 0.2063, 0.5808, 0.9968], ["S", 0.2068, 0.5782, 0.113], ["W", 0.5406, 0.4116, 0.0543], ["S", 0.2011, 0.0735, 0.991], ["S", 0.2001, 0.0732, 0.1184], ["W", 0.7041, 0.7421, 0.0534], ["S", 0.3739, 0.4112, 0.9961], ["S", 0.374, 0.4116, 0.1123], ["W", 0.8765, 0.0771, 0.0539], ["S", 0.5399, 0.7397, 0.9944], ["S", 0.5396, 0.7381, 0.1128], ["W", 0.7142, 0.2511, 0.0544], ["S", 0.3743, 0.9138, 0.9997], ["S", 0.3774, 0.9152, 0.1119], ["W", 0.8753, 0.578, 0.0541], ["S", 0.5409, 0.2445, 0.9982], ["S", 0.538, 0.2415, 0.1112], ["W", 0.049, 0.9141, 0.0539], ["S", 0.7074, 0.5768, 0.9961], ["S", 0.7076, 0.5784, 0.1118], ["W", 0.0401, 0.4155, 0.0544], ["S", 0.7081, 0.0787, 0.9988], ["S", 0.7095, 0.0789, 0.1095], ["Sr", 0.1579, 0.331, 0.5778], ["N", 0.8982, 0.2552, 0.5998], ["O", 0.6779, 0.3726, 0.2149], ["Sr", 0.3414, 0.1446, 0.5434], ["Sr", 0.7517, 0.0801, 0.3927], ["Sr", 0.0859, 0.7372, 0.7253], ["Sr", 0.2774, 0.2187, 0.358], ["O", 0.6929, 0.8388, 0.3796], ["Sr", 0.9384, 0.2188, 0.6864], ["Sr", 0.3059, 0.8478, 0.615], ["O", 0.5636, 0.9179, 0.5986], ["Sr", 0.4533, 0.3649, 0.6514], ["O", 0.193, 0.9418, 0.3402], ["O", 0.376, 0.1074, 0.6354], ["Sr", 0.665, 0.843, 0.2888], ["Sr", 0.7189, 0.7796, 0.4666], ["Sr", 0.6037, 0.8868, 0.6845], ["O", 0.0847, 0.067, 0.5621], ["Sr", 0.2345, 0.2528, 0.7637], ["O", 0.4616, 0.7052, 0.4877], ["O", 0.3946, 0.7726, 0.307], ["N", 0.6489, 0.8437, 0.7824], ["Sr", 0.7516, 0.4031, 0.7227], ["O", 0.7872, 0.0337, 0.4862], ["Sr", 0.3502, 0.4783, 0.8769], ["O", 0.7778, 0.121, 0.8847], ["O", 0.7524, 0.7371, 0.5626], ["Sr", 0.5611, 0.2505, 0.4403], ["N", 0.0904, 0.419, 0.8868], ["Sr", 0.1232, 0.0365, 0.651], ["O", 0.6834, 0.929, 0.2056], ["O", 0.3739, 0.7138, 0.881], ["Sr", 0.5316, 0.9604, 0.5066], ["O", 0.0414, 0.651, 0.2477], ["O", 0.0475, 0.7785, 0.6377], ["O", 0.0144, 0.4821, 0.7097], ["Sr", 0.0631, 0.4008, 0.3995], ["O", 0.128, 0.4705, 0.3142], ["O", 0.54, 0.3085, 0.3548], ["Sr", 0.6263, 0.1176, 0.2123], ["Zn", 0.0164, 0.4683, 0.2471], ["O", 0.6781, 0.142, 0.7081], ["O", 0.605, 0.5325, 0.855], ["N", 0.1248, 0.368, 0.4858], ["N", 0.9352, 0.2692, 0.2421], ["O", 0.4194, 0.0821, 0.9022], ["Zn", 0.5983, 0.5127, 0.3794], ["Sr", 0.8638, 0.294, 0.5082], ["Sr", 0.7222, 0.1288, 0.7973], ["Sr", 0.8624, 0.6002, 0.8364], ["O", 0.2392, 0.5947, 0.5996], ["O", 0.8302, 0.6636, 0.7519], ["Sr", 0.2321, 0.9715, 0.8415], ["Sr", 0.4928, 0.6624, 0.5774], ["Sr", 0.0215, 0.1629, 0.8783], ["Sr", 0.7994, 0.6034, 0.2597], ["O", 0.3423, 0.8077, 0.7066], ["N", 0.6841, 0.8586, 0.8245], ["Zn", 0.8146, 0.2641, 0.2952], ["Sr", 0.435, 0.7408, 0.3987], ["Sr", 0.1965, 0.6243, 0.5063], ["O", 0.6401, 0.5149, 0.4534], ["Zn", 0.7534, 0.388, 0.3498], ["O", 0.1598, 0.6641, 0.4173], ["Sr", 0.3736, 0.7671, 0.795], ["Sr", 0.9423, 0.0678, 0.2092], ["O", 0.7979, 0.5961, 0.3516], ["O", 0.313, 0.5137, 0.7826], ["O", 0.4018, 0.076, 0.2412], ["O", 0.2308, 0.2639, 0.2716], ["O", 0.5604, 0.5877, 0.2402], ["O", 0.9106, 0.8766, 0.2658], ["O", 0.6728, 0.0636, 0.3009], ["O", 0.5968, 0.2166, 0.5278], ["Sr", 0.0493, 0.1118, 0.4692], ["O", 0.9737, 0.1728, 0.785], ["O", 0.0204, 0.1626, 0.3663], ["Sr", 0.3497, 0.5173, 0.2909], ["Sr", 0.5244, 0.2735, 0.8405], ["Sr", 0.7888, 0.7015, 0.6513], ["O", 0.4237, 0.4061, 0.5626], ["Sr", 0.1334, 0.6876, 0.3305], ["O", 0.2616, 0.2196, 0.8503], ["Sr", 0.5341, 0.943, 0.906], ["Sr", 0.0433, 0.4267, 0.7959], ["O", 0.1617, 0.9901, 0.7505], ["Sr", 0.0115, 0.8135, 0.5429], ["Sr", 0.915, 0.9273, 0.7593], ["O", 0.9363, 0.5595, 0.5263], ["O", 0.5327, 0.6271, 0.6747], ["Sr", 0.8279, 0.0006, 0.5771], ["Sr", 0.2332, 0.9208, 0.4342], ["Sr", 0.4619, 0.0591, 0.3267], ["Sr", 0.1522, 0.9138, 0.2453], ["O", 0.4642, 0.0214, 0.8095], ["Sr", 0.2706, 0.5491, 0.6875], ["O", 0.9763, 0.851, 0.4505], ["O", 0.2708, 0.889, 0.5256], ["Sr", 0.6424, 0.1829, 0.6153], ["Sr", 0.3799, 0.4401, 0.4694], ["Sr", 0.564, 0.5716, 0.7615], ["O", 0.493, 0.9961, 0.4161], ["O", 0.1995, 0.2917, 0.6733], ["O", 0.3034, 0.1772, 0.4506], ["Sr", 0.9757, 0.5145, 0.6152], ["Zn", 0.1748, 0.6214, 0.8825], ["Zn", 0.057, 0.2613, 0.298], ["Sr", 0.9408, 0.8906, 0.357], ["O", 0.863, 0.9555, 0.6749], ["O", 0.8134, 0.3415, 0.4191], ["O", 0.494, 0.3269, 0.7469], ["O", 0.7822, 0.3713, 0.8106], ["O", 0.1204, 0.7017, 0.8254], ["Sr", 0.6782, 0.4793, 0.5441], ["Sr", 0.4198, 0.0691, 0.7242], ["Sr", 0.8966, 0.5947, 0.4371], ["Sr", 0.425, 0.2942, 0.2181], ["O", 0.7124, 0.4463, 0.6357], ["O", 0.4117, 0.4998, 0.3752], ["H", 0.5704, 0.621, 0.2067], ["H", 0.7367, 0.403, 0.1859], ["H", 0.6459, 0.8589, 0.18], ["H", 0.3925, 0.8086, 0.2746], ["H", 0.3889, 0.1091, 0.9314], ["H", 0.635, 0.5951, 0.8831], ["H", 0.0354, 0.3932, 0.9192], ["H", 0.8042, 0.2119, 0.8988]]}, "definitions": "The barrier for holes is the channel's valence edge less the insulator's, and that for electrons is the insulator's conduction edge less the channel's. By our own rule, the glass's valence edge passes over one filled level for every 20 anions, which in oxides usually puts it 0.2 to 0.7 eV under the highest, and with nitrogen can put it further. Its conduction edge passes over up to as many empty levels that are spread over fewer than ten atoms.", "notes_on_the_results": {"why_null": "Most of this design's stacks have no gap, so charge can cross their interfaces and pin the line-up. The mean barriers are left null, as are those of each stack with no gap."}, "run_times": ["r²SCAN and HSE06 on the channel in our DFT code, 2 runs (3 to 12 atoms): 22 to 28 s each on 16 vCPUs (AMD EPYC, Intel Xeon).", "melt, quench and vibrations of the glass with PET-MAD, 6 runs (104 atoms): 2,010 to 2,328 s each on 4 vCPUs (AMD EPYC).", "r²SCAN relaxation of the glass in our DFT code, 6 runs (104 atoms): 210 to 1,118 s each on 16 vCPUs (AMD EPYC, Intel Xeon).", "levels of the glass in our DFT code, once with HSE06 and twice with dielectric-dependent PBE0, 6 runs (104 atoms): 412 to 640 s each on 16 vCPUs (AMD EPYC, Intel Xeon).", "melt and quench of the film with PET-MAD, 16 runs (127 atoms): 1,657 to 3,925 s each on 4 vCPUs (AMD EPYC).", "relaxation of the sheet on the film with PET-MAD and D3, 16 runs (163 atoms): 245 to 634 s each on 4 vCPUs (AMD EPYC).", "r²SCAN+rVV10 relaxation of the stack in our DFT code, 16 runs (163 atoms): 104 to 286 s each on 16 vCPUs (AMD EPYC, Intel Xeon)."]}